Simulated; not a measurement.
{"formula": "Na3Cd2UO6", "space_group": "C2/m", "property": "relaxed structure and formation energy", "method": {"name": "r²SCAN+U (U = 1 eV on uranium)", "program": "dft", "known_error": "On oxides and halides of Ce and uranium in our tests, it missed measured formation enthalpies by 0.04 eV per atom on average."}, "notes": ["A learned potential took the relaxation's first steps, and DFT finished it. No distortion of lower symmetry was looked for, except any that an order of spins or orbitals brings, so the crystal may be unstable against one.", "The values with spin–orbit coupling rest on a further run, with no atom moved and the spins started along c. All the others leave it out.", "The hull is built from a list of measured and predicted phases of these elements, in the same method. Most of those were relaxed by a learned potential and then loosely by DFT, which in a few left the potential's cell as it was.", "The energies of the metals with a U, and of O₂, F₂ and Cl₂, each have a shift that is fitted to measured formation enthalpies.", "A label such as Na1 counts that element's sites, in the structure's order.", "The formation energy is relative to bcc Na, hcp Cd, uranium's fitted energy and O₂'s fitted energy.", "Our list of phases has no other structure of this formula, so none was compared.", "The moments on uranium are the spins alone, without the orbital moment, which opposes the spin and is usually as large or larger. The real moments on uranium, and their order, may be quite different, or they may vanish.", "Uranium has no stable isotope, so this crystal is radioactive.", "The formation energy isn't corrected for spin–orbit coupling.", "In our tests on UO₂, CeO₂ and CeF₃, the gap in r²SCAN+U was about 1 to 3 eV too narrow (against the measured gaps in Chen and Kaltsoyannis, J. Phys. Chem. C 126, 11426, 2022; Lukens et al., Chemical Science, 2023; and Itoh et al., Journal of Luminescence, 2009).", "With spin–orbit coupling a gap in r²SCAN+U is usually too narrow, so it needn't be nearer the real one than the gap without.", "r²SCAN+U can choose the wrong magnetic order, or give one to a crystal that really has none."], "caution": "Some of these results are doubtful; see the notes after them.", "values": {"formation_energy_eV_per_atom": -2.208, "energy_above_hull_meV_per_atom": 1, "band_gap_eV": 1.96, "gap_is_direct": false, "least_direct_gap_eV": 1.97, "density_g_per_cm3": 6.55, "volume_Å3_per_atom": 13.27, "magnetic_order": "ferromagnetic", "kind_of_order_is_decided_in_this_method": false, "net_moment_μB_per_formula_unit": 1.0, "band_gap_with_spin_orbit_eV": 1.82, "dimensions_of_bonding": 3, "is_polar": false, "nearest_neighbours_Å": {"U–O": 2.17, "Cd–O": 2.34, "Na–O": 2.4}, "neighbours": {"Na1": "6 O (4 at 2.40 and 2 at 2.57 Å) [NaO₆ octahedron, angles 81 to 99°]", "Na2": "6 O (2 at 2.41, 2 at 2.47 and 2 at 2.49 Å) [NaO₆ octahedron, angles 79 to 97°]", "Cd": "6 O (2 at 2.34 and 4 at 2.35 Å) [CdO₆ octahedron, angles 81 to 95°]", "U": "6 O (2 at 2.17 and 4 at 2.19 Å) [UO₆ octahedron]", "O1": "1 U at 2.17 Å, 2 Cd at 2.34 Å and 3 Na (2 at 2.47 and 1 at 2.57 Å)", "O2": "1 U at 2.19 Å, 2 Cd at 2.35 Å and 3 Na (1 at 2.40, 1 at 2.41 and 1 at 2.49 Å)"}, "shortest_distances_of_other_pairs_Å": {"Na–Na": 3.24, "Cd–Cd": 3.32, "Cd–U": 3.33, "Na–Cd": 3.33, "Na–U": 3.37}, "lowest_mixture_of_other_formulas": [{"formula": "Na3UO4", "space_group": "Fmmm", "share_of_atoms": 0.667, "formation_energy_eV_per_atom": -2.647, "structure_is_by_analogy": true}, {"formula": "CdO", "space_group": "Fm-3m", "share_of_atoms": 0.333, "formation_energy_eV_per_atom": -1.331, "structure_is_from": "the Materials Project"}], "energy_above_that_mixture_meV_per_atom": 1}, "structure": {"cell": {"a": 5.765, "b": 9.976, "c": 5.862, "beta": 109.18}, "sites": [["Na", "2a", 0, 0, 0], ["Na", "4g", 0, 0.3248, 0], ["Cd", "4h", 0, 0.1666, 0.5], ["U", "2d", 0, 0.5, 0.5], ["O", "4i", 0.2651, 0, 0.7224], ["O", "8j", 0.2309, 0.3442, 0.7262]], "relaxed_in": "r²SCAN+U (U = 1 eV on uranium)", "before_relaxation": {"source": "a calculated one from the Alexandria database", "space_group": "C2/m", "cell": {"a": 5.832, "b": 10.083, "c": 5.962, "beta": 109.2}, "sites": [["Na", "2a", 0, 0, 0], ["Na", "4g", 0, 0.3257, 0], ["Cd", "4h", 0, 0.1667, 0.5], ["U", "2d", 0, 0.5, 0.5], ["O", "4i", 0.2679, 0, 0.7205], ["O", "8j", 0.2289, 0.3459, 0.7258]]}}, "notes_on_the_results": {"notes": ["The lowest orders that were compared lie within 1 meV per magnetic atom of each other, so in this method the crystal would order only below about 10 K, if at all, unless other pairs of spins couple more strongly.", "Through its 6 O, each Na shares edges with 6 Na, 4 Cd and 2 U, and corners with 4 Cd and 2 U. Through its 6 O, Cd shares edges with 6 Na, 3 Cd and 3 U, and corners with 6 Na. Through its 6 O, U shares edges with 6 Na and 6 Cd, and corners with 6 Na.", "The magnetic order is undecided, since the lowest states are too close to rank with confidence.", "Occupations of the f shells' natural orbitals, out of 1 for each spin, with U = 1 eV on uranium: U, majority 1.00, 0.24, 0.23 × 2, 0.09, 0.08 × 2 and minority 0.18, 0.17 × 2, 0.08 × 3, 0.00. These 5f orbitals are found without spin–orbit coupling, which would mix them, so the real states are combinations of them.", "The electrons with a U may settle in several states, and this is the lowest that a search found in this cell.", "The band gap is indirect, from the zone-boundary point k = (0.5, 0.5, 0) to Γ. Both edges of the gap belong to the majority spin. The least direct gap within one spin lies at Γ. Here k is in the reciprocal axes of the conventional cell."]}, "run_times": {"relaxation_and_ground_state": ["The learned potential PET-OMat, first guess at the structure, which DFT may not use (12 atoms): 6 s on 4 vCPUs (AMD EPYC).", "r²SCAN+U single point, 12 runs: from 12 s (12 atoms, 36 k-points, light settings) to 41 s (24 atoms, 18 k-points, spin-polarised, light settings) on 4 vCPUs (Intel Xeon), summing to 6.3 min.", "r²SCAN+U single point, 3 runs (spin-polarised): from 10 s (24 atoms, 24 k-points, light settings) to 1.8 min (24 atoms, 126 k-points) on 16 vCPUs, summing to 2.3 min.", "r²SCAN+U search for the lowest filling of the orbitals, 2 runs (12 atoms, 3×3×3 k-mesh, spin-polarised, light settings): 17 s to 2.2 min each on 4 vCPUs (Intel Xeon).", "r²SCAN+U relaxation (12 atoms, 63 k-points, spin-polarised, 7 steps): 64 s on 16 vCPUs (Intel Xeon).", "r²SCAN+U single point with band energies, 2 runs (12 atoms, 252 k-points, spin-polarised): 40 s (bands at 30 k-points) and 45 s (bands at 138 k-points) on 16 vCPUs (Intel Xeon).", "r²SCAN+U single point with band energies (12 atoms, 36 k-points, bands at 16 k-points, spin-polarised): 35 s on 4 vCPUs (Intel Xeon).", "r²SCAN+U+SOC single point with band energies, 2 runs (12 atoms, 36 k-points): 61 s (bands at 16 k-points) and 3.4 min (with a search for the band edges over many further k-points) on 16 vCPUs (Intel Xeon).", "Together these used 3.1 vCPU-hours."]}}